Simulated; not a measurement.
{"formula": "SrAg3Ti4O12", "space_group": "Im-3", "property": "band gap", "method": {"name": "HSE06, without phonons or spin–orbit coupling", "program": "dft", "known_error": "We have no test on such magnets, and in our tests on 44 magnetic insulators of 3d metals HSE06 missed the measured gap by 0.7 eV on average."}, "notes": ["Whether the gap is direct is judged in the zone of the magnetic cell, which is twice as large as the crystal's primitive cell and folds its bands.", "The remaining notes are on the crystal's structure and ground state.", "r²SCAN can choose the wrong magnetic order, or give one to a crystal that really has none."], "values": {"band_gap_eV": 1.68, "gap_type": "indirect", "least_direct_gap_eV": 1.76, "sizes_of_the_largest_moments_within_atomic_spheres_μB": {"Ag": 0.5, "O": 0.11}}, "structure": {"cell": {"a": 7.615}, "sites": [["Ag", "6b", 0, 0.5, 0.5], ["Sr", "2a", 0, 0, 0], ["Ti", "8c", 0.25, 0.25, 0.25], ["O", "24g", 0, 0.1943, 0.2906]], "relaxed_in": "r²SCAN", "starting_structure": "a calculated one from the Open Quantum Materials Database"}, "ground_state": {"method": "r²SCAN", "program": "dft", "energy_above_hull_meV_per_atom": 26, "band_gap_eV": 0.42, "magnetic_order": "antiferromagnetic"}, "run_times": {"this_property": ["HSE06 single point with band energies (40 atoms, 3×3×3 k-mesh, bands at 4 k-points, spin-polarised): 1.7 min on 32 vCPUs (Intel Xeon)."]}}